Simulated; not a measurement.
{"formula": "HoMnO3", "space_group": "P6_3cm", "property": "the elastic constants, and the bulk, shear and Young's moduli", "method": {"name": "small strains, starting from the crystal as relaxed in rev-vdW-DF2", "program": "VASP 6.6.1", "run_in": "rev-vdW-DF2", "as_run": ["VASP strained the relaxed crystal, in rev-vdW-DF2."], "in_general": "The cell is strained slightly along each independent direction, its atoms are relaxed, and the elastic constants are read from the stresses, in the ground state's own method and magnetic order. The moduli are Hill's means for a dense polycrystal at 0 K. They say how a perfect crystal gives at first, and nothing of when it yields or breaks. Our DFT code, VASP or ABINIT gives the forces and stresses, and our own scripts fit the constants to them. Outside our DFT code they also relax the atoms, and they correct VASP's stress for its cutoff.", "caveats": ["Our PAW files hold the 4f electrons of Ho in the core, as those of a trivalent ion, so its 4f moments and levels are left out unless a method treats that shell by name."]}, "notes": ["VASP strained the relaxed crystal, in rev-vdW-DF2."], "structure": {"cell": {"a": 6.072, "c": 11.463}, "sites": [["Ho", "2a", 0, 0, 0], ["Ho", "4b", "1/3", "2/3", 0.0481], ["Mn", "6c", 0.3338, 0, 0.2777], ["O", "2a", 0, 0, 0.3005], ["O", "4b", "1/3", "2/3", 0.258], ["O", "6c", 0.3038, 0, 0.1147], ["O", "6c", 0.362, 0, 0.4404]], "relaxed_in": "rev-vdW-DF2", "starting_structure": "a measured one from the Crystallography Open Database"}, "values": {"bulk_modulus_in_GPa": 164, "shear_modulus_in_GPa": 74, "Young's_modulus_in_GPa": 192}, "notes_on_the_results": {"notes": ["Elastic constants in GPa (atoms relaxed under strains of about 1%, x along a and y in the plane of a and b, averaged over magnetic domains): C₁₁ = 222, C₁₂ = 109, C₁₃ = 129, C₃₃ = 330, C₄₄ = 93.6.", "A polycrystal, by Hill's mean: bulk modulus 164 GPa, shear modulus 73.6 GPa, Young's modulus 192 GPa, Poisson's ratio 0.30."]}, "run_times": {"this_calculation": ["The learned potential PET-OMat, finite-difference Hessian to precondition DFT's relaxation, 9 runs (30 atoms): 19 to 35 s each on 4 vCPUs (AMD EPYC), summing to 4.0 min.", "VASP, rev-vdW-DF2 relaxation in a fixed cell for the elastic constants, 9 runs (30 atoms, 144 k-points, spin-polarised): from 33 min (3 steps) to 2.5 h (8 steps) on 32 vCPUs, summing to 12 h.", "Together these used 389 vCPU-hours."]}}